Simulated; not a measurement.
{"formula": "Zr2TaFe", "space_group": "P4mm", "property": "magnetic moments under pressure", "method": {"name": "r²SCAN, from cells of slightly less and more volume with the shape and atoms relaxed, at 0 K", "program": "dft", "known_error": "In our tests of r²SCAN on three strongly magnetic metals, the net moment's fall with pressure was within 12% of the measured one in two of them, but three times too small in YFe₂, and in 29 crystals whose d ln m/d ln V was 1 or more, another meta-GGA found no magnetic order in half, and typically differed by a factor of two in the rest."}, "notes": ["The values leave out spin–orbit coupling.", "The remaining notes are on the crystal's structure and ground state.", "r²SCAN puts the magnetic metals Cr, Fe and Co too low in energy beside many of their compounds, so one that has been made can seem unstable, most of all where that element is among its competing phases.", "r²SCAN can give a metal moments that are too large, or that the real one lacks, and can choose the wrong order."], "caution": "The crystal's structure or ground state is in some doubt; see the notes after the results.", "values": {"log_moment_slope_with_log_volume": 2.76, "hydrostatic_bulk_modulus_GPa": 113}, "structure": {"cell": {"a": 3.141, "c": 7.55}, "sites": [["Zr", "1a", 0, 0, 0], ["Zr", "1b", 0.5, 0.5, 0.311], ["Ta", "1a", 0, 0, 0.5853], ["Fe", "1b", 0.5, 0.5, 0.766]], "relaxed_in": "r²SCAN", "starting_structure": "a calculated one from the Alexandria database"}, "ground_state": {"method": "r²SCAN", "program": "dft", "energy_above_hull_meV_per_atom": 111, "magnetic_order": "ferromagnetic", "kind_of_order_is_decided_in_this_method": false}, "notes_on_the_results": {"notes": ["With 2% less and more volume (steps of 0.02 in ln V), and the shape and atoms relaxed, in the same magnetic order, the pressure changes by +2.41 and −2.12 GPa, which is a bulk modulus of 113 GPa. Each 1% of volume changes a by 0.20% and c by 0.61%.", "The integral of the spin density's size, which is 0.67 μB per atom, changes by −5.10% when squeezed and by +5.94% when stretched, so d ln m/d ln V is 2.76. The net moment changes by −0.095 and +0.125 μB per formula unit.", "The remaining notes are on the crystal's structure and ground state.", "The magnetic order is undecided, since the lowest states are too close to rank with confidence."]}, "run_times": {"this_property": ["r²SCAN relaxation in a fixed cell, 7 runs (4 atoms, 2,700 k-points, spin-polarised): from 22 s (1 step) to 74 s (3 steps) on 16 vCPUs (Intel Xeon), summing to 4.6 min."]}}